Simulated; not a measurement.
{"formula": "SrCa4Al5Sn", "space_group": "P-6m2", "property": "electric field gradients and quadrupole couplings", "method": {"name": "r²SCAN", "program": "dft", "known_error": "In our tests on 74 crystals, 83 quadrupole couplings of various elements lay typically 10% from the measured ones, and within 25% four times in five, though small ones can be far off."}, "notes": ["The gradients are for atoms at rest. Vzz is the tensor's principal value of largest size. A coupling is the size of eQVzz/h, for the isotope's tabulated quadrupole moment Q (Stone, IAEA, INDC(NDS)-0833, 2021). A site's number counts its element's sites in the structure's order.", "Spin–orbit coupling is left out, which can move the gradients at and beside Sn. In our tests it moved some heavy elements' by next to nothing, and Bi's in Bi₂Se₃ by over half."], "values": {"sites": {"Sr": {"Vzz_1e21_V_per_m2": -2.68, "asymmetry": 0.0, "isotope": "87Sr", "quadrupole_coupling_size_MHz": 19.8, "highest_NQR_line_MHz": 3.3}, "Ca1": {"Vzz_1e21_V_per_m2": 0.16, "asymmetry": 0.0, "isotope": "43Ca", "quadrupole_coupling_size_MHz": 0.155, "highest_NQR_line_MHz": 0.033}, "Ca2": {"Vzz_1e21_V_per_m2": 0.14, "asymmetry": 0.0, "isotope": "43Ca", "quadrupole_coupling_size_MHz": 0.134, "highest_NQR_line_MHz": 0.029}, "Al1": {"Vzz_1e21_V_per_m2": -1.16, "asymmetry": 0.0, "Vzz_axis": "along c", "isotope": "27Al", "quadrupole_coupling_size_MHz": 4.1, "highest_NQR_line_MHz": 1.23}, "Al2": {"Vzz_1e21_V_per_m2": -0.43, "asymmetry": 0.69, "Vzz_axis": "along c", "isotope": "27Al", "quadrupole_coupling_size_MHz": 1.54, "highest_NQR_line_MHz": 0.428}, "Sn": {"Vzz_1e21_V_per_m2": 8.04, "asymmetry": 0.0}}}, "structure": {"cell": {"a": 5.617, "c": 10.535}, "sites": [["Sr", "1a", 0, 0, 0], ["Ca", "2h", "1/3", "2/3", 0.3275], ["Ca", "2i", "2/3", "1/3", 0.1949], ["Al", "2g", 0, 0, 0.3011], ["Al", "3k", 0.8287, 0.1713, 0.5], ["Sn", "1c", "1/3", "2/3", 0]], "relaxed_in": "r²SCAN", "starting_structure": "a calculated one from the Open Quantum Materials Database"}, "ground_state": {"method": "r²SCAN", "program": "dft", "energy_above_hull_meV_per_atom": 59, "magnetic_order": "none"}, "notes_on_the_results": {"notes": ["By Löwdin's projections, Al1's p orbital along the axis of Vzz holds 0.85 electrons, and the two across it 0.83 each on average; Al2's p orbital along the axis of Vzz holds 0.81 electrons, and the two across it 0.76 each on average. These counts move charge from anions to cations, so they compare only between sites with like neighbours, and to about 0.03 electron. In our tests an imbalance of under 0.2 electron followed the gradient poorly.", "At Sr, Ca1, Ca2 and Sn, a coarser mesh of k-points may change the gradient by up to a quarter, or by 0.04 × 10²¹ V/m² where it is small."]}, "run_times": {"this_property": ["r²SCAN single point with electric field gradients (11 atoms, 864 k-points): 9 s on 16 vCPUs (AMD EPYC).", "r²SCAN single point with electric field gradients (11 atoms, 405 k-points): 16 s on 4 vCPUs (AMD EPYC).", "r²SCAN single point (11 atoms, 405 k-points): 29 s on 4 vCPUs (AMD EPYC).", "Together these used 5.4 vCPU-minutes."]}}